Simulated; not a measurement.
{"material": "Pnma GeSe(100) on P6₃/mmc BaAgP(0001)", "family": "junctions of semiconductors and insulators", "design": {"substrate": "BaAgP", "film": "GeSe", "fit": 1}, "method": "One abrupt interface between two stoichiometric slabs in vacuum, at 0 K, with the film strained to the substrate. Indices are on the axes of each space group's standard setting. Each crystal was relaxed beforehand in r²SCAN+rVV10 in VASP. The learned potential PET-MAD ranked its faces and endings, and with D3 chose the arrangement, and but for magnetic metals and some other magnets set the film's thinning and inner displacements and each slab's far face, which DFT holds as they are. r²SCAN+rVV10 in our DFT code (PAW, 480 eV, dipole correction) relaxed up to 6 Å on each side of the interface, and the same atoms of each slab alone, for up to three pairs of endings. The values are those of the pair with the highest work of separation less the cost of its two cuts, which is the potential's less what the bare slabs gain in DFT. Band edges are those of the unstrained bulk crystals in HSE06, plus any spin–orbit shift from r²SCAN in VASP, lined up by the atoms' potentials in each slab's middle, and followed to the interface along any field there.", "check_against_measurements": {"summary": "The valence offsets were compared with published measurements on 103 pairs, whatever face was measured, and the conduction offsets on 40, many of them derived from measured gaps. They were 0.91 and 0.93 eV off (root mean square). Half of the valence offsets were within 0.38 eV, but 19 missed by over 1 eV, and the worst by 3.9 eV. Sorted afterwards, those with a face that is said to be made neutral by a partly filled plane, or with a warning of a field, did no better than predicting no change, and those with a gap of over 6 eV were about 1.2 eV off. The work and the dipole are unchecked. About a fifth of the library was added after this comparison: most of its magnets, ordered alloys and semimetals, every crystal of over 24 atoms, and those with Pr, Nd or a noble gas.", "properties": {"valence offset": {"bar": "missed, with a mean error in a change of 0.92 eV, against a bar of 0.35 and 1.76 for predicting no change", "least_change_taken_as_resolved": "0.95 eV"}, "conduction offset": {"bar": "missed, with a mean error in a change of 0.70 eV, against a bar of 0.35 and 1.42 for predicting no change", "least_change_taken_as_resolved": "0.95 eV"}}}, "warnings": ["Nothing tests how far the two crystals would react in time, or whether this interface could be grown. Other faces, endings or oxygen contents can give very different values."], "caution": "Some of these results are doubtful; see the notes after them.", "substrate": {"formula": "BaAgP", "space_group": "P6_3/mmc", "lattice_lengths_A": [4.484, 4.484, 8.865], "face": "(0001)", "cells_in_the_ending": 2, "outer_planes_before_relaxing": "Ba, Ag₂P₂ at 2.2 Å", "on_the_relaxed_bare_face": "each element's outermost atom lies at a depth of 0.0 Å for Ba, 1.6 Å for Ag and 1.7 Å for P", "hse06_gap_eV": 0.73, "r2scan_rvv10_gap_without_spin_orbit_coupling_eV": 0.39, "spin_orbit_coupling_included": true, "bare_ionisation_energy_eV": 1.51, "bare_electron_affinity_eV": 0.77}, "film": {"formula": "GeSe", "space_group": "Pnma", "lattice_lengths_A": [10.904, 3.785, 4.571], "face": "(100)", "cells_in_the_ending": 1, "outer_planes_before_relaxing": "GeSe, GeSe at 2.6 Å", "on_the_relaxed_bare_face": "each element's outermost atom lies at a depth of 0.0 Å for Ge and 0.2 Å for Se", "note": "The lattice lengths are the unstrained crystal's, and the bare levels the strained film's.", "hse06_gap_eV": 1.33, "r2scan_rvv10_gap_without_spin_orbit_coupling_eV": 1.04, "spin_orbit_coupling_included": true, "bare_ionisation_energy_eV": 4.95, "bare_electron_affinity_eV": 3.62}, "fit": "2 cells of GeSe(100) on 2 of BaAgP(0001), with [001] along [11-20], in 34.8 Å² and 70 atoms; the film is strained by +2.6% and −1.9% in the plane and +0.3% along its normal", "values": {"valence_offset_eV": -1.29, "conduction_offset_eV": -0.69, "work_of_separation_J_per_m2": 0.6, "shortest_distance_across_A": 3.46, "interface_dipole_eV": 2.15, "alignment": "staggered (type II), with the lower conduction edge in GeSe and the higher valence edge in BaAgP"}, "standard_errors": {"valence_offset_eV": 0.2, "conduction_offset_eV": 0.2, "interface_dipole_eV": 0.2}, "definitions": {"valence_offset_eV": "The film's valence edge less the substrate's.", "conduction_offset_eV": "The film's conduction edge less the substrate's.", "work_of_separation_J_per_m2": "The energy to part the interface into two relaxed slabs, with the film still strained.", "shortest_distance_across_A": "The shortest distance between an atom of the substrate and one of the film.", "interface_dipole_eV": "How far joining raises the film's levels against the substrate's, from where a common vacuum level puts them.", "standard_errors": "Rough allowances for tied endings, a field in a slab, charge in r²SCAN's bands or a semimetal's gap on the k-mesh. They aren't statistical, and leave out the method's own error."}, "search": ["the learned potential PET-MAD, with D3's dispersion, relaxed 32 placings, and has a work of separation of 0.78 J/m² for this one", "BaAgP(0001) is made neutral by a partly filled outer plane, and ends, before relaxing and in 2 cells of its face, in Ba, Ag₂P₂ at 2.2 Å", "GeSe ends, before relaxing and in one cell of its face, in GeSe, GeSe at 2.6 Å"], "other_endings": [], "bonding": "shortest distance across 3.46 Å (Ge–Ba, the film's atom first); contacts within 1.17 times their covalent radii and 0.7 Å of both atoms' shortest: Ge–Ba 5.7 per nm² at 3.46–3.60 Å, Se–Ba 5.7 per nm² at 3.47–3.49 Å", "structure": {"cell_A": [[4.484, 0.0, 0.0], [0.0, 7.766, 0.0], [0.0, 0.0, 64.0]], "symbols": "Ba Ag P Ag P Ba Ba Ag P Ag P Ba Ba Ag P Ag P Ba Ba Ag P Ag P Ba Ba Ag P Ag P Ba Ge Se Se Ge Ge Se Se Ge Ge Se Se Ge Ge Se Se Ge Ge Se Se Ge Ge Se Se Ge Ge Se Se Ge Ge Se Se Ge Ge Se Se Ge Ge Se Se Ge", "substrate_atoms": 30, "positions_from_the_learned_potential_A": [[4.48, 0.08, 7.62], [2.24, 1.42, 9.52], [2.24, 6.47, 9.31], [4.48, 5.01, 9.26], [4.48, 2.54, 9.66], [4.48, 7.72, 11.68], [2.24, 3.93, 11.65], [2.24, 6.47, 13.89], [2.24, 1.29, 13.89], [4.48, 2.59, 13.89], [0.0, 5.18, 13.89], [0.0, 0.0, 16.1], [2.24, 3.88, 16.1], [2.24, 1.29, 18.32], [2.24, 6.47, 18.32], [0.0, 5.18, 18.32], [4.48, 2.59, 18.32], [0.0, 0.0, 20.54], [2.24, 3.88, 20.54], [2.24, 6.47, 22.75], [2.24, 1.29, 22.75], [4.48, 2.59, 22.75], [0.0, 5.18, 22.75], [0.0, 0.05, 25.05], [2.24, 3.84, 25.02], [2.25, 1.16, 27.36], [2.25, 6.43, 26.96], [0.01, 5.29, 27.17], [0.01, 2.61, 27.23], [2.26, 3.94, 29.16], [2.26, 1.97, 56.38], [3.96, 0.03, 56.19], [1.73, 1.97, 53.91], [0.03, 0.03, 53.72], [3.47, 1.98, 50.87], [1.79, 0.04, 50.62], [4.03, 1.98, 48.38], [1.23, 0.04, 48.12], [2.26, 1.96, 45.4], [3.94, 0.03, 45.15], [1.7, 1.97, 42.91], [0.02, 0.02, 42.66], [3.47, 1.98, 39.94], [1.79, 0.04, 39.68], [4.03, 1.98, 37.45], [1.23, 0.04, 37.19], [2.23, 1.97, 34.47], [3.92, 0.05, 34.14], [1.6, 1.98, 31.91], [4.35, 0.06, 31.65], [2.26, 5.85, 56.38], [3.96, 3.91, 56.19], [1.73, 5.85, 53.91], [0.03, 3.91, 53.72], [3.47, 5.87, 50.87], [1.79, 3.92, 50.62], [4.03, 5.86, 48.38], [1.23, 3.93, 48.12], [2.26, 5.85, 45.4], [3.94, 3.91, 45.15], [1.7, 5.85, 42.91], [0.02, 3.9, 42.66], [3.47, 5.87, 39.94], [1.79, 3.92, 39.68], [4.03, 5.86, 37.45], [1.23, 3.93, 37.19], [2.23, 5.91, 34.47], [3.9, 3.94, 34.24], [1.6, 5.89, 31.91], [4.43, 3.93, 31.85]], "relaxed_positions_A": [[4.48, 0.08, 7.62], [2.24, 1.42, 9.52], [2.24, 6.47, 9.31], [4.48, 5.01, 9.26], [4.48, 2.54, 9.66], [4.48, 7.72, 11.68], [2.24, 3.93, 11.65], [2.24, 6.47, 13.89], [2.24, 1.29, 13.89], [4.48, 2.59, 13.89], [0.0, 5.18, 13.89], [0.0, 0.0, 16.1], [2.24, 3.88, 16.1], [2.24, 1.29, 18.32], [2.24, 6.47, 18.32], [0.0, 5.18, 18.32], [4.48, 2.59, 18.32], [0.0, 0.0, 20.54], [2.24, 3.88, 20.54], [2.24, 6.47, 22.75], [2.24, 1.29, 22.75], [4.48, 2.59, 22.75], [0.0, 5.18, 22.75], [0.0, 0.05, 25.02], [2.25, 3.84, 24.99], [2.25, 1.15, 27.4], [2.25, 6.44, 27.02], [0.01, 5.29, 27.17], [0.01, 2.59, 27.29], [2.27, 3.96, 29.12], [2.22, 1.98, 56.38], [3.93, 0.04, 56.19], [1.7, 1.98, 53.91], [-0.0, 0.04, 53.72], [3.43, 2.0, 50.88], [1.75, 0.05, 50.62], [3.99, 1.99, 48.38], [1.19, 0.06, 48.12], [2.22, 1.98, 45.4], [3.91, 0.04, 45.15], [1.66, 1.98, 42.91], [-0.02, 0.03, 42.66], [3.43, 2.0, 39.94], [1.75, 0.05, 39.68], [3.99, 1.99, 37.45], [1.19, 0.06, 37.19], [2.2, 1.96, 34.46], [3.9, 0.05, 34.13], [1.6, 1.99, 31.92], [4.37, 0.04, 31.61], [2.22, 5.87, 56.38], [3.93, 3.92, 56.19], [1.7, 5.87, 53.91], [-0.0, 3.93, 53.72], [3.43, 5.88, 50.88], [1.75, 3.93, 50.62], [3.99, 5.87, 48.38], [1.19, 3.94, 48.12], [2.22, 5.86, 45.4], [3.91, 3.93, 45.15], [1.66, 5.86, 42.91], [-0.02, 3.91, 42.66], [3.43, 5.88, 39.94], [1.75, 3.93, 39.68], [3.99, 5.87, 37.45], [1.19, 3.94, 37.19], [2.2, 5.9, 34.48], [3.89, 3.93, 34.26], [1.6, 5.87, 31.94], [4.4, 3.93, 31.85]], "largest_force_eV_per_A": 0.016}, "notes_on_the_results": {"warnings": ["Alone, the slab of BaAgP has states deep in its gap, as a face that isn't fully reconstructed does. Its bare levels, the dipole and the work may therefore be far from a real surface's, and so may the line-up where the crystals hardly bond.", "In r²SCAN's narrower gaps the two crystals' bands overlap, so charge that passes between them may make the offsets too small.", "The calculated cell of GeSe differs in shape from its measured one by over 5%, so the fit and the strains may not be the real crystal's."]}, "run_times": ["structure search with the learned potential PET-MAD and D3 (70 atoms): 123 s on 16 vCPUs (AMD EPYC).", "r²SCAN+rVV10 potentials and edges of a bulk crystal in our DFT code, 2 runs (6 to 8 atoms): 7 to 8 s each on 16 vCPUs (AMD EPYC).", "HSE06 band edges of a bulk crystal in our DFT code, 2 runs (6 to 8 atoms): 8 to 10 s each on 16 vCPUs (AMD EPYC).", "r²SCAN+rVV10 relaxation of a slab in our DFT code, 3 runs (30 to 70 atoms): 22 to 316 s each on 16 vCPUs (AMD EPYC, Intel Xeon).", "r²SCAN+rVV10 single point of a slab in our DFT code, 2 runs (40 to 70 atoms): 53 to 260 s each on 16 vCPUs (Intel Xeon).", "r²SCAN+rVV10 single point of a slab in our DFT code (30 atoms): 97 s on 16 vCPUs (AMD EPYC)."]}